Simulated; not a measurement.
{"formula": "Na2Y2O(BO3)2", "space_group": "P2_1/c", "property": "phonon spectrum", "method": {"name": "harmonic phonons by finite displacements in r²SCAN", "program": "The DFT code for the forces and phonopy 4.13 for the interpolation, with our own scripts for the force constants and sums", "known_error": "In our tests of r²SCAN on insulators without moments, the highest optical frequency at Γ, without any longitudinal shift, was typically 1.3% from the measured one (91 crystals) and the entropy at 298 K 1.2% (62), with nine in ten within about 6 and 4%, but one soft polar mode was 30% too low."}, "notes": ["The force constants are from frozen waves at 8 distinct wavevectors, on a superlattice that is at least 12 Å across.", "The LO–TO splitting is from Born charges and ε∞ found by perturbation theory with r²SCAN.", "The optical frequencies at Γ are without the shift of the longitudinal modes.", "The sums over the modes are given whether or not the crystal survives to each temperature, and leave out anharmonicity and thermal expansion.", "An instability between the calculated wavevectors could be missed, as could a weak one to a uniform strain.", "The Debye temperature is that of a Debye spectrum with the same mean frequency, and can lie far from the usual one, which rests on the sound waves.", "The dispersion's lines are in the reciprocal axes of the conventional cell, and run from Γ up to the wave that doubles the primitive cell. A point with * is interpolated, which is least sure for the lowest branches, and can make a real mode imaginary. At ζ = 0 the longitudinal modes have their shift for that direction. Only the lowest and the highest modes are listed, and … stands for the rest.", "Wavevectors q are in the reciprocal axes of the conventional cell.", "The remaining notes are on the crystal's structure and ground state.", "The gap in r²SCAN is typically 20 to 30% too narrow, by our tests."], "structure": {"cell": {"a": 10.571, "b": 6.221, "c": 10.218, "beta": 117.8}, "sites": [["Na", "4e", 0.0237, 0.0581, 0.261], ["Na", "4e", 0.1101, 0.7318, 0.0484], ["Y", "4e", 0.3161, 0.0811, 0.9128], ["Y", "4e", 0.484, 0.5403, 0.1822], ["B", "4e", 0.1837, 0.2477, 0.5805], ["B", "4e", 0.2914, 0.6522, 0.851], ["O", "4e", 0.1019, 0.1648, 0.9438], ["O", "4e", 0.1301, 0.1468, 0.6629], ["O", "4e", 0.1832, 0.7549, 0.3659], ["O", "4e", 0.3325, 0.2373, 0.1338], ["O", "4e", 0.3492, 0.7422, 0.2709], ["O", "4e", 0.3508, 0.0431, 0.4135], ["O", "4e", 0.4737, 0.6243, 0.5969]], "relaxed_in": "r²SCAN", "starting_structure": "a measured one from the Crystallography Open Database"}, "values": {"has_imaginary_modes": false, "highest_frequency_cm-1": 1406, "optical_frequencies_at_gamma_cm-1": [78, 88, 91, 101, 110, 110, 115, 116, 118, 122, 123, 125, 128, 131, 132, 133, 133, 141, 142, 150, 152, 154, 154, 163, 163, 165, 168, 176, 177, 183, 184, 191, 192, 194, 195, 196, 199, 199, 199, 203, 206, 207, 209, 211, 213, 218, 222, 223, 223, 225, 226, 231, 231, 232, 238, 238, 243, 244, 244, 244, 249, 249, 251, 251, 253, 255, 258, 261, 263, 268, 270, 271, 272, 272, 278, 282, 284, 285, 288, 293, 298, 300, 304, 306, 307, 307, 316, 322, 323, 335, 340, 348, 352, 367, 392, 394, 403, 422, 425, 429, 453, 506, 518, 541, 542, 586, 586, 593, 597, 600, 600, 610, 613, 620, 620, 622, 630, 637, 638, 643, 647, 731, 733, 734, 736, 751, 752, 754, 755, 928, 928, 929, 930, 943, 944, 945, 946, 1183, 1185, 1196, 1203, 1209, 1222, 1226, 1240, 1319, 1322, 1339, 1349, 1351, 1363, 1388, 1400], "highest_longitudinal_frequency_at_gamma_cm-1": 1401, "frequencies_at_zone_boundary_cm-1": {"q = (1/2, 0, 0)": [49, 50, 80, 82, 86, 88, 96, 100, 101, 110, 110, 110, 119, 126, 127, 130, 131, 136, 136, 138, 142, 143, 144, 154, 162, 163, 164, 166, 167, 173, 174, 175, 177, 178, 179, 185, 190, 192, 194, 199, 200, 202, 207, 208, 209, 210, 211, 214, 215, 219, 220, 223, 225, 230, 231, 236, 236, 237, 238, 240, 241, 244, 246, 248, 251, 252, 255, 257, 260, 261, 262, 264, 267, 272, 272, 278, 280, 283, 284, 288, 288, 290, 290, 293, 294, 295, 305, 306, 321, 321, 323, 335, 338, 350, 352, 366, 382, 392, 394, 404, 422, 426, 442, 453, 506, 537, 542, 544, 586, 586, 591, 600, 601, 602, 608, 612, 620, 623, 624, 629, 632, 640, 643, 649, 734, 734, 735, 736, 750, 753, 753, 756, 925, 930, 930, 932, 943, 945, 945, 945, 1181, 1197, 1204, 1208, 1220, 1220, 1232, 1240, 1319, 1322, 1347, 1348, 1359, 1384, 1391, 1401], "q = (1/2, 0, 1/2)": [58, 58, 66, 66, 89, 89, 99, 99, 101, 101, 112, 112, 118, 118, 131, 131, 138, 138, 141, 141, 146, 146, 152, 152, 158, 158, 165, 165, 167, 167, 173, 173, 179, 179, 183, 183, 188, 188, 191, 191, 199, 199, 208, 208, 212, 212, 216, 216, 220, 220, 225, 225, 227, 227, 233, 233, 236, 236, 242, 242, 246, 246, 247, 247, 251, 251, 255, 255, 261, 261, 264, 264, 268, 268, 276, 276, 280, 280, 282, 282, 286, 286, 290, 290, 296, 296, 309, 309, 315, 315, 332, 332, 343, 343, 358, 358, 378, 378, 412, 412, 429, 429, 461, 461, 509, 509, 542, 542, 589, 589, 595, 595, 602, 602, 610, 610, 620, 620, 626, 626, 638, 638, 643, 643, 733, 733, 737, 737, 752, 752, 753, 753, 928, 928, 931, 931, 944, 944, 946, 946, 1191, 1191, 1203, 1203, 1214, 1214, 1239, 1239, 1334, 1334, 1337, 1337, 1373, 1373, 1399, 1399], "q = (0, 0, 1/2)": [61, 61, 62, 62, 88, 88, 96, 96, 100, 100, 113, 113, 122, 122, 133, 133, 138, 138, 141, 141, 146, 146, 150, 150, 153, 153, 161, 161, 167, 167, 174, 174, 176, 176, 188, 188, 191, 191, 194, 194, 200, 200, 204, 204, 215, 215, 217, 217, 221, 221, 224, 224, 228, 228, 232, 232, 236, 236, 240, 240, 245, 245, 249, 249, 249, 249, 258, 258, 263, 263, 265, 265, 267, 267, 270, 270, 277, 277, 283, 283, 287, 287, 292, 292, 303, 303, 313, 313, 320, 320, 330, 330, 342, 342, 353, 353, 378, 378, 413, 413, 422, 422, 458, 458, 517, 517, 542, 542, 591, 591, 593, 593, 600, 600, 612, 612, 618, 618, 626, 626, 636, 636, 646, 646, 733, 733, 740, 740, 752, 752, 754, 754, 929, 929, 930, 930, 943, 943, 946, 946, 1183, 1183, 1202, 1202, 1218, 1218, 1239, 1239, 1335, 1335, 1346, 1346, 1361, 1361, 1395, 1395], "q = (1/2, 1/2, 0)": [72, 72, 89, 89, 100, 100, 106, 106, 117, 117, 126, 126, 127, 127, 133, 133, 134, 134, 143, 143, 149, 149, 151, 151, 163, 163, 164, 164, 169, 169, 173, 173, 181, 181, 185, 185, 189, 189, 194, 194, 199, 199, 207, 207, 208, 208, 213, 213, 220, 220, 225, 225, 228, 228, 231, 231, 233, 233, 238, 238, 245, 245, 247, 247, 252, 252, 256, 256, 259, 259, 262, 262, 267, 267, 272, 272, 274, 274, 282, 282, 284, 284, 298, 298, 303, 303, 308, 308, 324, 324, 331, 331, 344, 344, 359, 359, 382, 382, 410, 410, 427, 427, 443, 443, 521, 521, 547, 547, 583, 583, 598, 598, 602, 602, 608, 608, 618, 618, 622, 622, 630, 630, 639, 639, 732, 732, 735, 735, 754, 754, 757, 757, 927, 927, 930, 930, 945, 945, 948, 948, 1188, 1188, 1205, 1205, 1213, 1213, 1240, 1240, 1322, 1322, 1333, 1333, 1378, 1378, 1394, 1394], "q = (0, 1/2, 0)": [77, 77, 86, 86, 95, 95, 106, 106, 113, 113, 122, 122, 130, 130, 137, 137, 138, 138, 143, 143, 146, 146, 153, 153, 157, 157, 163, 163, 169, 169, 174, 174, 175, 175, 183, 183, 191, 191, 193, 193, 203, 203, 206, 206, 211, 211, 216, 216, 218, 218, 223, 223, 231, 231, 231, 231, 235, 235, 238, 238, 242, 242, 248, 248, 252, 252, 253, 253, 262, 262, 263, 263, 268, 268, 270, 270, 275, 275, 282, 282, 286, 286, 296, 296, 304, 304, 313, 313, 316, 316, 330, 330, 347, 347, 357, 357, 383, 383, 410, 410, 430, 430, 443, 443, 521, 521, 548, 548, 584, 584, 597, 597, 602, 602, 608, 608, 618, 618, 623, 623, 631, 631, 639, 639, 732, 732, 735, 735, 754, 754, 758, 758, 927, 927, 930, 930, 945, 945, 948, 948, 1187, 1187, 1200, 1200, 1215, 1215, 1240, 1240, 1323, 1323, 1339, 1339, 1372, 1372, 1396, 1396], "q = (1/2, 1/2, 1/2)": [78, 78, 92, 92, 101, 101, 107, 107, 112, 112, 116, 116, 130, 130, 132, 132, 139, 139, 140, 140, 147, 147, 148, 148, 161, 161, 163, 163, 172, 172, 176, 176, 181, 181, 185, 185, 187, 187, 192, 192, 200, 200, 202, 202, 210, 210, 211, 211, 219, 219, 224, 224, 231, 231, 234, 234, 239, 239, 240, 240, 244, 244, 249, 249, 251, 251, 257, 257, 257, 257, 262, 262, 267, 267, 268, 268, 273, 273, 277, 277, 288, 288, 299, 299, 309, 309, 309, 309, 314, 314, 332, 332, 351, 351, 353, 353, 394, 394, 401, 401, 429, 429, 442, 442, 519, 519, 547, 547, 591, 591, 592, 592, 603, 603, 607, 607, 619, 619, 621, 621, 633, 633, 636, 636, 732, 732, 734, 734, 755, 755, 756, 756, 928, 928, 929, 929, 946, 946, 947, 947, 1189, 1189, 1200, 1200, 1221, 1221, 1233, 1233, 1327, 1327, 1335, 1335, 1383, 1383, 1387, 1387], "q = (0, 1/2, 1/2)": [81, 81, 91, 91, 97, 97, 105, 105, 110, 110, 121, 121, 133, 133, 137, 137, 141, 141, 145, 145, 146, 146, 154, 154, 158, 158, 162, 162, 166, 166, 177, 177, 178, 178, 184, 184, 191, 191, 191, 191, 199, 199, 202, 202, 207, 207, 216, 216, 221, 221, 222, 222, 228, 228, 231, 231, 239, 239, 240, 240, 241, 241, 252, 252, 253, 253, 256, 256, 258, 258, 260, 260, 269, 269, 273, 273, 274, 274, 279, 279, 286, 286, 291, 291, 305, 305, 308, 308, 325, 325, 329, 329, 351, 351, 351, 351, 393, 393, 402, 402, 429, 429, 440, 440, 521, 521, 547, 547, 590, 590, 592, 592, 603, 603, 606, 606, 619, 619, 622, 622, 634, 634, 635, 635, 731, 731, 734, 734, 755, 755, 757, 757, 928, 928, 929, 929, 946, 946, 947, 947, 1187, 1187, 1198, 1198, 1221, 1221, 1234, 1234, 1331, 1331, 1333, 1333, 1383, 1383, 1386, 1386]}, "dispersion_cm-1": {"(ζ, 0, 0)": {"ζ = 0": [0, 0, 0, 78, 88, 91, 102, 110, 110, 115, 116, 118, 122, 123, 125, 128, 131, "…", 1349, 1363, 1386, 1388, 1400], "ζ = 1/4*": [30, 32, 55, 79, 86, 97, 99, 104, 105, 108, 110, 118, 118, 123, 127, "…", 1349, 1362, 1385, 1390, 1401], "ζ = 1/2": [49, 50, 80, 82, 87, 88, 96, 100, 101, 110, 110, 110, 119, 126, 127, "…", 1348, 1359, 1384, 1391, 1401]}, "(0, ζ, 0)": {"ζ = 0": [0, 0, 0, 78, 88, 95, 101, 110, 110, 116, 116, 118, 122, 123, 125, 128, 132, 132, "…", 1351, 1363, 1374, 1388, 1401], "ζ = 1/4*": [44, 48, 75, 86, 89, 99, 105, 109, 112, 115, 118, 119, 127, 127, 128, "…", 1360, 1363, 1376, 1379, 1404], "ζ = 1/2": [77, 77, 86, 86, 95, 95, 106, 106, 113, 113, 122, 122, 130, 130, 137, 137, 138, 138, 143, 143, 146, 146, 153, 153, 157, 157, 163, 163, 169, 169, "…", 1240, 1240, 1323, 1323, 1339, 1339, 1372, 1372, 1396, 1396]}, "(0, 0, ζ)": {"ζ = 0": [0, 0, 0, 78, 88, 91, 102, 110, 110, 115, 117, 118, 122, 123, 125, 128, 131, "…", 1349, 1349, 1363, 1364, 1388, 1400], "ζ = 1/4*": [31, 32, 56, 81, 82, 93, 94, 100, 100, 109, 113, 117, 119, 128, 131, 132, "…", 1349, 1362, 1362, 1391, 1399], "ζ = 1/2": [61, 61, 62, 62, 88, 88, 96, 96, 100, 100, 113, 113, 122, 122, 133, 133, 138, 138, 141, 141, 146, 146, 150, 150, 153, 153, 161, 161, 167, 167, "…", 1239, 1239, 1335, 1335, 1346, 1346, 1361, 1361, 1395, 1395]}}, "density_of_states": {"bin_width_cm-1": 100, "percent_of_modes": [4, 22, 28, 9, 4, 5, 8, 5, 0, 5, 0, 2, 3, 5, 0]}, "mean_frequency_cm-1": 446, "mean_frequency_by_element_cm-1": {"Na": 189, "Y": 192, "B": 901, "O": 463}, "debye_temperature_of_the_mean_frequency_K": 857, "widest_gap_cm-1": 232, "branch_groups": [{"branches": 104, "range_cm-1": [0, 470], "kinetic_energy_percent": {"O": 50, "Na": 23, "Y": 23}}, {"branches": 4, "range_cm-1": [506, 550], "kinetic_energy_percent": {"O": 92}}, {"branches": 16, "range_cm-1": [583, 649], "kinetic_energy_percent": {"O": 91}}, {"branches": 8, "range_cm-1": [731, 759], "kinetic_energy_percent": {"B": 77, "O": 22}}, {"branches": 4, "range_cm-1": [925, 932], "kinetic_energy_percent": {"O": 99}}, {"branches": 4, "range_cm-1": [943, 948], "kinetic_energy_percent": {"O": 99}}, {"branches": 8, "range_cm-1": [1180, 1259], "kinetic_energy_percent": {"B": 72, "O": 28}}, {"branches": 8, "range_cm-1": [1319, 1406], "kinetic_energy_percent": {"B": 73, "O": 27}}], "zero_point_energy_meV_per_atom": 83.0, "vibrational_free_energy_meV_per_atom": {"50 K": 83, "100 K": 82, "200 K": 73, "298 K": 57, "600 K": -24, "1000 K": -184}, "vibrational_entropy_J_per_K_mol_atoms": {"50 K": 0.9, "100 K": 4.3, "200 K": 12.0, "298 K": 18.4, "600 K": 32.3, "1000 K": 44.0}, "isochoric_heat_capacity_J_per_K_mol_atoms": {"50 K": 2.5, "100 K": 7.9, "200 K": 14.3, "298 K": 17.5, "600 K": 21.9, "1000 K": 23.7}, "isochoric_specific_heat_at_298_K_J_per_g_K": 0.638, "mean_on_site_force_constant_N_per_m": {"Na": 55, "Y": 237, "B": 625, "O": 289}, "rms_displacement_along_one_axis_at_298_K_Å": {"Na": 0.121, "Y": 0.067, "B": 0.076, "O": 0.091}, "rms_displacement_along_one_axis_at_0_K_Å": {"Na": 0.067, "Y": 0.035, "B": 0.053, "O": 0.059}, "rms_displacement_by_axis_at_298_K_Å": {"Na": {"a": 0.105, "b": 0.141, "c": 0.118}, "Y": {"a": 0.069, "b": 0.063, "c": 0.069}, "B": {"a": 0.073, "b": 0.077, "c": 0.076}, "O": {"a": 0.083, "b": 0.096, "c": 0.09}}}, "ground_state": {"method": "r²SCAN", "program": "dft", "energy_above_hull_meV_per_atom": 0, "magnetic_order": "none"}, "notes_on_the_results": {"notes": ["The zone's boundary is listed only where a wave doubles the cell. The softest mode there has 65% of its kinetic energy on Y and 29% on O, and moves the atoms mostly along b."]}, "run_times": {"this_property": ["r²SCAN single point, 352 runs: from 18 s (52 atoms, 32 k-points) to 2.2 min (104 atoms, 16 k-points) on 16 vCPUs, summing to 6.2 h.", "r²SCAN DFPT permittivity and Born charges with their ground state (52 atoms, 24 k-points, further k-points of its own for the field's response): 53 s on 16 vCPUs (Intel Xeon).", "phonopy, phonon spectrum and thermal properties from given force constants (52 atoms): 44 s on 4 vCPUs (Intel Xeon).", "phonopy, phonon density of states from given force constants (52 atoms): 7 s on 4 vCPUs (Intel Xeon).", "phonopy, phonon dispersion from given force constants (52 atoms): 4 s on 4 vCPUs (Intel Xeon).", "Together these used 100 vCPU-hours."]}}